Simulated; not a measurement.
{"formula": "La8InAl2", "space_group": "Immm", "property": "relaxed structure and formation energy", "method": {"name": "r²SCAN", "program": "dft", "known_error": "On alloys and other crystals with few anions or none in our tests, it missed measured formation enthalpies by 0.05 eV per atom and volumes by 1.5% on average. Its competing phases and elements may have used any of our builds. Put on one zero, their energies agreed within 0.13 meV per atom in nine of ten, but about one magnetic run in fifty ended in another state."}, "notes": ["A learned potential took the relaxation's first steps, and DFT finished it. No distortion of lower symmetry was looked for, except any that an order of spins or orbitals brings, so the crystal may be unstable against one.", "The hull is built from a list of measured and predicted phases of these elements, in the same method. Most of those were relaxed by a learned potential and then loosely by DFT, which in a few left the potential's cell as it was.", "The states at the Fermi level are averaged over about 0.1 eV.", "A label such as La1 counts that element's sites, in the structure's order.", "The formation energy is relative to double hcp La, tetragonal In and fcc Al.", "Our list of phases has no other structure of this formula, so none was compared."], "structure": {"cell": {"a": 5.11, "b": 8.814, "c": 15.639}, "sites": [["La", "4g", 0, 0.3319, 0], ["La", "4i", 0, 0, 0.1513], ["La", "8l", 0, 0.2238, 0.3451], ["In", "2b", 0, 0.5, 0.5], ["Al", "4j", 0.5, 0, 0.3053]], "relaxed_in": "r²SCAN", "before_relaxation": {"source": "a calculated one from the Alexandria database", "space_group": "Immm", "cell": {"a": 5.147, "b": 8.879, "c": 15.36}, "sites": [["La", "4g", 0, 0.3287, 0], ["La", "4i", 0, 0, 0.1495], ["La", "8l", 0, 0.2214, 0.343], ["In", "2b", 0, 0.5, 0.5], ["Al", "4j", 0.5, 0, 0.3048]]}}, "values": {"formation_energy_eV_per_atom": -0.258, "energy_above_hull_meV_per_atom": 68, "cohesive_energy_eV_per_atom": 3.99, "band_gap_eV": 0.0, "states_at_fermi_level_per_eV_per_atom": 1.02, "unenhanced_sommerfeld_coefficient_mJ_per_K2_per_mol_of_atoms": 2.39, "density_g_per_cm3": 6.04, "volume_Å3_per_atom": 32.01, "magnetic_order": "none", "dimensions_of_bonding": 3, "is_polar": false, "nearest_neighbours_Å": {"La–La": 2.96, "La–Al": 3.29, "La–In": 3.43}, "neighbours": {"La1": "7 La (1 at 2.96, 4 at 3.55 and 2 at 3.76 Å), 2 Al at 3.39 Å and 2 In at 3.88 Å", "La2": "2 In at 3.48 Å, 2 Al at 3.51 Å and 8 La (4 at 3.53, 2 at 3.62 and 2 at 3.76 Å) [cuboctahedron]", "La3": "3 Al (2 at 3.29 and 1 at 3.39 Å), 1 In at 3.43 Å and 8 La at 3.53 to 3.95 Å", "In": "12 La (4 at 3.43, 4 at 3.48 and 4 at 3.88 Å) [cuboctahedron]", "Al": "10 La (4 at 3.29, 4 at 3.39 and 2 at 3.51 Å)"}, "lowest_mixture_of_other_formulas": [{"formula": "La3Al", "space_group": "P6_3/mmc", "share_of_atoms": 0.545, "formation_energy_eV_per_atom": -0.259, "structure_is_from": "the Materials Project"}, {"formula": "La3In", "space_group": "P6_3/mmc", "share_of_atoms": 0.364, "formation_energy_eV_per_atom": -0.392, "structure_is_by_analogy": true}, {"formula": "LaAl", "space_group": "Cmcm", "share_of_atoms": 0.091, "formation_energy_eV_per_atom": -0.466, "structure_is_from": "the Materials Project"}], "energy_above_that_mixture_meV_per_atom": 68}, "notes_on_the_results": {"notes": ["The La₃In in the mixture lies 6 meV per atom below a measured form, which is in space group Pm-3m (COD 1538828).", "No lower state came from starting with parallel or opposed spins. The first, coarse run had moments, which died in the relaxation."]}, "run_times": {"relaxation_and_ground_state": ["The learned potential PET-MAD, first guess at the structure, which DFT may not use (11 atoms): 13 s on 4 vCPUs (AMD EPYC).", "r²SCAN single point, 14 runs (11 atoms): from 14 s (96 k-points, light settings) to 76 s (96 k-points, spin-polarised, light settings) on 4 vCPUs (AMD EPYC), summing to 9.1 min.", "r²SCAN single point, 3 runs (spin-polarised, light settings): from 22 s (11 atoms, 96 k-points) to 31 s (22 atoms, 48 k-points) on 16 vCPUs (AMD EPYC), summing to 78 s.", "r²SCAN relaxation, 2 runs (11 atoms, 120 k-points, spin-polarised, 5 steps): 26 to 27 s each on 16 vCPUs (AMD EPYC).", "r²SCAN single point with band energies (11 atoms, 135 k-points, bands at 136 k-points): 18 s on 16 vCPUs (AMD EPYC).", "Together these used 77 vCPU-minutes."]}}